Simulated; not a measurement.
{"formula": "AlSbO3", "space_group": "P2_12_12_1", "property": "relaxed structure and formation energy", "method": {"name": "r²SCAN+rVV10", "program": "dft", "known_error": "On layered crystals in our tests, it missed measured formation enthalpies by 0.08 eV per atom and volumes by 1.9% on average. Its competing phases and elements may have used any of our builds. Put on one zero, their energies agreed within 0.13 meV per atom in nine of ten, but about one magnetic run in fifty ended in another state."}, "notes": ["The values with spin–orbit coupling rest on a further run, with no atom moved. All the others leave it out.", "The hull is built from a list of measured and predicted phases of these elements, in the same method. Most of those were relaxed by a learned potential and then loosely by DFT, which in a few left the potential's cell as it was.", "A label such as O1 counts that element's sites, in the structure's order.", "The formation energy is relative to fcc Al, rhombohedral Sb and O₂ molecules.", "The gap in r²SCAN+rVV10 is typically 20 to 30% too narrow, by our tests."], "values": {"formation_energy_eV_per_atom": -2.298, "energy_above_hull_meV_per_atom": 117, "cohesive_energy_eV_per_atom": 5.32, "band_gap_eV": 4.36, "gap_is_direct": false, "least_direct_gap_eV": 4.42, "density_g_per_cm3": 4.32, "volume_Å3_per_atom": 15.12, "magnetic_order": "none", "formation_energy_with_spin_orbit_eV_per_atom": -2.291, "band_gap_with_spin_orbit_eV": 4.34, "least_direct_gap_with_spin_orbit_eV": 4.41, "dimensions_of_bonding": 2, "is_polar": false, "nearest_neighbours_Å": {"Al–O": 1.7, "Sb–O": 1.89}, "neighbours": {"Al": "4 O (1 at 1.70, 1 at 1.75 and 2 at 1.79 Å) [AlO₄ tetrahedron, angles 103 to 118°]", "Sb": "3 O (1 at 1.89, 1 at 1.95 and 1 at 2.11 Å) [SbO₃ trigonal pyramid]", "O1": "2 Al at 1.79 Å (121° apart) and 1 Sb at 2.11 Å", "O2": "1 Al at 1.75 Å and 1 Sb at 1.95 Å (Al–O–Sb 130°)", "O3": "1 Al at 1.70 Å and 1 Sb at 1.89 Å (Al–O–Sb 172°)"}, "shortest_distances_of_other_pairs_Å": {"Al–Al": 3.11, "Al–Sb": 3.27, "Sb–Sb": 3.88}, "lowest_mixture_of_other_formulas": [{"formula": "Al4Sb2O9", "space_group": "Pbam", "share_of_atoms": 0.75, "formation_energy_eV_per_atom": -2.737, "structure_is_by_analogy": true}, {"formula": "Sb2O3", "space_group": "Pccn", "share_of_atoms": 0.25, "formation_energy_eV_per_atom": -1.449, "structure_is_from": "the Materials Project"}], "energy_above_that_mixture_meV_per_atom": 117}, "structure": {"cell": {"a": 5.025, "b": 5.39, "c": 11.162}, "sites": [["Al", "4a", 0.2439, 0.0819, 0.4885], ["Sb", "4a", 0.2455, 0.4346, 0.191], ["O", "4a", 0.0943, 0.6511, 0.0495], ["O", "4a", 0.1058, 0.9606, 0.8482], ["O", "4a", 0.234, 0.1518, 0.0906]], "relaxed_in": "r²SCAN+rVV10", "before_relaxation": {"source": "a calculated one from the Materials Project", "space_group": "P2_1", "cell": {"a": 5.118, "b": 11.53, "c": 5.503, "beta": 90.08}, "sites": [["Al", "2a", 0.0015, 0, 0.0718], ["Al", "2a", 0.4975, 0.4762, 0.5981], ["Sb", "2a", 0.0102, 0.8041, 0.5562], ["Sb", "2a", 0.4913, 0.6723, 0.0817], ["O", "2a", 0.023, 0.9011, 0.8382], ["O", "2a", 0.1515, 0.1361, 0.0262], ["O", "2a", 0.1664, 0.9387, 0.3338], ["O", "2a", 0.3339, 0.5364, 0.8594], ["O", "2a", 0.347, 0.3391, 0.5568], ["O", "2a", 0.4752, 0.5748, 0.3643]]}}, "notes_on_the_results": {"notes": ["DFT reaches this structure both by itself and after a learned potential has taken the relaxation's first steps. No distortion of lower symmetry was looked for, except any that an order of spins or orbitals brings, so the crystal may be unstable against one.", "The crystal's relaxation began in space group P2_1 with 20 atoms in the primitive cell, and ended within 0.03 Å of the higher symmetry of space group P2_12_12_1.", "Through its 4 O, Al shares corners with 2 Al (Al–O–Al 121°) and 4 Sb. Through its 3 O, Sb shares corners with 4 Al.", "The strongest bonds, judged by their lengths, form layers, and the shortest contact between those is Sb–O at 2.86 Å.", "Another structure of this formula, one from Alexandria in space group R-3, lies 116 meV per atom below the crystal. That structure has a formation energy of −2.414 eV per atom and 13.9 Å³ per atom, and is listed with 10 atoms in its primitive cell. On its own mesh of k-points, that structure's gap is 3.1 eV in r²SCAN+rVV10.", "The Sb₂O₃ in the mixture lies 4 meV per atom below its usual form, which is in space group Fd-3m (COD 9007609).", "No moments survive from a start with parallel spins.", "The band gap is indirect, from a point near k = (0, 0.33, 0) to the zone-boundary point k = (0.5, 0.5, 0). The least direct gap lies at the zone-boundary point k = (0.5, 0.5, 0). Here k is in the reciprocal axes of the conventional cell."]}, "run_times": {"relaxation_and_ground_state": ["The learned potential PET-MAD, first guess at the structure, which DFT may not use (20 atoms): 20 s on 4 vCPUs (AMD EPYC).", "r²SCAN+rVV10 single point (20 atoms, 36 k-points, spin-polarised): 11 s on 16 vCPUs (AMD EPYC).", "r²SCAN+rVV10 single point, 2 runs (20 atoms, 24 k-points): 13 s and 27 s (spin-polarised) on 4 vCPUs (AMD EPYC).", "r²SCAN+rVV10 relaxation, 5 runs (20 atoms): from 9 s (36 k-points, 2 steps) to 24 s (36 k-points, 10 steps) on 16 vCPUs (AMD EPYC), summing to 68 s.", "r²SCAN+rVV10 single point with band energies, 3 runs (20 atoms, 36 k-points): from 9 s (bands at 15 k-points) to 16 s (bands at 99 k-points) on 16 vCPUs (AMD EPYC), summing to 35 s.", "r²SCAN+rVV10+SOC single point with band energies (20 atoms, 24 k-points, bands at 15 k-points): 20 s on 16 vCPUs (AMD EPYC).", "Together these used 40 vCPU-minutes."]}}